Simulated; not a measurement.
{"formula": "GeI2", "space_group": "P6_3mc", "property": "Raman spectrum", "method": {"name": "harmonic modes at Γ, from force constants by displacements in r²SCAN+rVV10, and Born charges and Raman tensors by perturbation theory in r²SCAN, with Placzek's formula for a powder's areas at 532 nm and 300 K, off resonance", "program": "Our DFT code, with our own scripts for the modes, their symmetries and their areas", "known_error": "In our tests on 40 insulators, half of 110 measured Raman lines were met within 1.4%, and nine in ten within 7%; the line of largest area was the one that is measured strongest in 8 of 10 crystals (whose spectra we took from memory), and no efficiency was set against a measured one."}, "notes": ["Strongest means of largest area. Widths aren't calculated, and a narrow line may stand taller.", "Polar modes are given at their transverse frequencies, with only the Raman area that is scattered within about 15 cm⁻¹ of those. Their longitudinal and oblique waves scatter at other frequencies, and are left out of the lines, the total and the shares.", "Stability away from Γ wasn't calculated.", "The values leave out spin–orbit coupling.", "The remaining notes are on the crystal's structure and ground state.", "The gap of a halide in r²SCAN+rVV10 is typically 25 to 35% too narrow, by our tests.", "With spin–orbit coupling a gap in r²SCAN+rVV10 is usually too narrow, so it needn't be nearer the real one than the gap without."], "caution": "Some of these results are doubtful; see the notes after them.", "values": {"lines_allowed_by_symmetry": 7, "strongest_line_cm-1": 105, "strongest_line_percent_of_area": 86, "strongest_line_efficiency_1e-9_per_cm_per_sr": 3200, "total_efficiency_1e-9_per_cm_per_sr": 3700, "lines": [{"frequency_cm-1": 17, "symmetry": "E2", "area_percent_of_strongest": null, "kinetic_energy_and_motion": "I 71%, Ge 29%"}, {"frequency_cm-1": 62, "symmetry": "E1", "area_percent_of_strongest": "<1", "kinetic_energy_and_motion": "Ge 78%, I 22%"}, {"frequency_cm-1": 65, "symmetry": "E2", "area_percent_of_strongest": 2, "kinetic_energy_and_motion": "Ge 71%, I 29%"}, {"frequency_cm-1": 83, "symmetry": "E2", "area_percent_of_strongest": 7, "kinetic_energy_and_motion": "I 100%"}, {"frequency_cm-1": 86, "symmetry": "E1", "area_percent_of_strongest": 6, "kinetic_energy_and_motion": "I 100%"}, {"frequency_cm-1": 105, "symmetry": "A1", "area_percent_of_strongest": 100, "kinetic_energy_and_motion": "I 100%"}, {"frequency_cm-1": 176, "symmetry": "A1", "area_percent_of_strongest": "<1", "kinetic_energy_and_motion": "Ge 78%, I 22%"}], "optical_modes_by_where_symmetry_allows_them": {"Raman": "3E2", "Raman and infrared": "2A1 + 2E1", "neither Raman nor infrared": "3B1"}, "mean_electronic_permittivity": 7.26}, "structure": {"cell": {"a": 4.22, "c": 13.831}, "sites": [["Ge", "2b", "1/3", "2/3", 0], ["I", "2a", 0, 0, 0.1265], ["I", "2b", "1/3", "2/3", 0.3735]], "relaxed_in": "r²SCAN+rVV10", "starting_structure": "a calculated one from the Materials Cloud three-dimensional crystals database, as copied in the data set Massive Atomic Diversity"}, "ground_state": {"method": "r²SCAN+rVV10", "program": "our DFT code", "energy_above_hull_meV_per_atom": 0, "magnetic_order": "none"}, "repeats": [{"of": "the Raman spectrum", "report": ["Where the record gives no value, any figure that this repeat has for it isn't a value either.", "The force constants were calculated again, by displacements in VASP with r²SCAN+rVV10, on the first calculation's structure, with no atom relaxed again. The highest mode lies at 189 cm⁻¹. The line at 105 cm⁻¹ moves to 105. Both programs then gave strengths in PBEsol, VASP from the permittivity with the atoms moved along a mode, and VASP's is 1.01 times our DFT code's for the line at 105 cm⁻¹. With the new frequencies, the strongest line is then at 105 cm⁻¹, and has an efficiency of 3220 × 10⁻⁹ per cm and steradian. VASP repeated the strength of one line alone, and any other line keeps the first calculation's, at its new frequency. Each line's motion is the first calculation's, so a different mixing of the modes of one symmetry would go unseen. A repeated strength is our DFT code's in r²SCAN, scaled by the two programs' ratio in PBEsol, so an error that our DFT code makes only in r²SCAN would go unseen.", "A value that rests on strengths which weren't repeated (here the scattering efficiency of all the Raman lines above 50 cm⁻¹, longitudinal ones aside; the share of the strongest Raman line in the spectrum's area) isn't checked by this."], "run_times": {"this_calculation": ["Our DFT code, PBEsol DFPT Raman tensors and χ⁽²⁾ with their ground state (6 atoms, 72 k-points, 243-point k-mesh for the density and further k-points of its own for the field's response): 2.2 min on 16 vCPUs (Intel Xeon)."]}}], "notes_on_the_results": {"notes": ["Its lines under 50 cm⁻¹ aren't counted among the strongest, in the shares or in the efficiencies. They lie close to the laser's own line, and their areas go nearly as the inverse square of an unsure frequency. As calculated, and in percent of the strongest line above 50 cm⁻¹, the area is 31 at 17 cm⁻¹.", "For the three strongest lines above 50 cm⁻¹, the sites with at least 15% of the kinetic energy are: I1 (50%) and I2 (50%) in the A1 line at 105 cm⁻¹; I2 (50%) and I1 (50%) in the E2 line at 83 cm⁻¹; I2 (51%) and I1 (49%) in the E1 line at 86 cm⁻¹. An element's sites are numbered in the structure's order.", "With a least direct gap of only 2.22 eV in r²SCAN+rVV10, the Raman strengths are rough, and in our test a gap of 1.2 eV gave ZnO the wrong strongest line. They grow fast as a gap narrows, so any error in the gap shows in them, and a laser of 2.33 eV that is near the real gap, or above it, gives other strengths, by resonance.", "The lowest frequency is too near zero to tell whether the crystal would distort, since for such a vibration a real one under 20 cm⁻¹ can't be told from an imaginary one."]}, "run_times": {"this_property": ["Our DFT code, r²SCAN+rVV10 finite-difference Γ-point phonons with their ground state (6 atoms, 98 k-points): 26 s on 16 vCPUs (Intel Xeon).", "Our DFT code, r²SCAN DFPT permittivity and Born charges with their ground state (6 atoms, 98 k-points, further k-points of its own for the field's response): 43 s on 4 vCPUs (Intel Xeon).", "Our DFT code, r²SCAN DFPT Raman tensors and χ⁽²⁾ with their ground state (6 atoms, 72 k-points, 243-point k-mesh for the density and further k-points of its own for the field's response): 2.0 min on 16 vCPUs (Intel Xeon).", "Together these used 41 vCPU-minutes."]}}